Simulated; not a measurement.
{"formula": "CdSc2Se4", "space_group": "Fd-3m", "property": "point defect", "of": {"defect": "Se on Cd's site"}, "method": {"name": "HSE06 supercell at one k-point, with the atoms held where r²SCAN+rVV10 left them after a search in PBEsol, and corrected for its size", "program": "VASP 6.6.1, with our DFT code for the band gap and the permittivities, and pydefect 0.10.1 for the correction"}, "notes": ["Charges from +4 to 0 were calculated, in a supercell of 56 atoms whose images lie 11.2 Å apart. There, at one mean-value k-point, away from Γ, VASP relaxed 18 defect structures with PBEsol, and then, with r²SCAN+rVV10, the best at each charge that the defect held. A relaxation stops, often at its first step in the second functional, once it is predicted to gain under 4 meV more in the first or 8 meV in the second, and that gain is counted. One that runs out of steps may have up to 50 meV left. The size correction (after Kumagai and Oba) uses a static permittivity of 15.5.", "Only the nearest neighbours are listed, so longer bonds may be left out."], "caution": "Some of these results are doubtful; see the notes after them.", "values": {"host_band_gap_eV": 1.36, "stable_charges": [2, 0], "further_charges_may_be_stable": true, "transition_levels": [{"charges": "+2/0", "above_valence_band_eV": 0.17, "below_conduction_band_eV": 1.19}]}, "structure": {"origin_choice": 2, "cell": {"a": 11.229}, "sites": [["Cd", "8a", 0.125, 0.125, 0.125], ["Sc", "16d", 0.5, 0.5, 0.5], ["Se", "32e", 0.2596, 0.2596, 0.2596]], "relaxed_in": "r²SCAN+rVV10", "starting_structure": "a calculated one from the Materials Project"}, "ground_state": {"method": "r²SCAN+rVV10", "program": "our DFT code", "energy_above_hull_meV_per_atom": 0, "magnetic_order": "none"}, "notes_on_the_results": {"notes": ["VASP then ran HSE06 on three of the defect's structures and on the perfect cell, with the atoms held. Those are the states that were stable in r²SCAN or might become so, and the hybrid hasn't tested any other charge. The valence-band top is the perfect cell's highest level, moved by r²SCAN's step from its k-point to the true top, and the gap of 1.4 eV is HSE06's by our DFT code.", "As the Fermi level rises through the gap, the defect's charge goes from +2 to 0. (+2/0) lies 0.17 eV above the valence-band top and 1.19 eV below the conduction-band bottom. It takes more than one electron at once, but there the charge +1 lies 0.01 eV higher, so near that a negative U isn't shown. No negative state was found to be stable in the gap.", "Counting from the valence-band top, the study from r²SCAN+rVV10's energies, in the same gap, has (+2/+1) at 0.18 eV; (+1/0) at 0.22 eV.", "At a charge of +2, it has 4 Se at 2.44 to 2.64 Å, where Cd had 4 Se at 2.62 Å. At a charge of 0, it has 3 Se at 2.52 Å, where Cd had 4 Se at 2.62 Å (of which 1 Se is now 3.49 Å away), and lies 0.9 Å off the site.", "No run was made at a negative charge, since the search stops where PBEsol shows no level of the defect's own for more electrons, so such a state isn't ruled out. That near the valence-band top, and at so high a charge, (+2/0) may not lie in the gap at all, given the error of the correction for the cell's size.", "The remaining notes are on the crystal's structure and ground state.", "At its size, the gap in r²SCAN+rVV10 is typically 20 to 40% too narrow, by our tests, and can be under half the real one."], "on_the_method": {"known_error": "This sort of defect wasn't checked systematically, but donors' levels deeper than 0.1 eV were 0.3 eV from measured ones on average, and anion vacancies' 0.5 eV."}}, "run_times": {"this_property": ["Our DFT code, r²SCAN single point, 2 runs (14 atoms): 6 s (3×3×3 k-mesh) and 10 s (5×5×5 k-mesh) on 4 vCPUs (AMD EPYC).", "Our DFT code, r²SCAN single point with band energies, 2 runs (14 atoms, 4×4×4 k-mesh): 10 s (bands at 2 k-points) and 20 s (bands at 32 k-points) on 4 vCPUs (AMD EPYC).", "Our DFT code, HSE06 single point (14 atoms, 4×4×4 k-mesh): 33 s on 16 vCPUs (AMD EPYC 9R45).", "Our DFT code, r²SCAN single point with band energies (14 atoms, 4×4×4 k-mesh, bands at 4 k-points): 5 s on 4 vCPUs (AMD EPYC 9R45).", "Our DFT code, r²SCAN DFPT Γ-point phonons, permittivity and Born charges with their ground state (14 atoms, 4×4×4 k-mesh, 6×6×6 k-mesh for the density and further k-points of its own for the field's response): 2.4 min on 4 vCPUs (Intel Xeon 6975P-C).", "pydefect, finite-size charge corrections, 17 runs: 2 to 3 s each on 4 vCPUs, summing to 37 s.", "Its runs, timed or not, include those on the perfect crystal, and the semilocal search for the defect's structures."]}}